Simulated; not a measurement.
{"formula": "LiSbS2", "space_group": "C2/c", "property": "quasiparticle band gap", "method": {"name": "G₀W₀ from r²SCAN, without phonons or spin–orbit coupling, but for the values that name the coupling", "program": "dft", "known_error": "In our tests on 16 semiconductors with heavy atoms, none an oxide, G₀W₀ from r²SCAN missed the measured band gap by 0.2 eV on average without spin–orbit coupling, and by 0.13 with it."}, "notes": ["For the gap with spin–orbit coupling, each band edge is moved as the coupling moves it in r²SCAN.", "The DFT code gives the quasiparticle levels, and our own scripts extrapolate them in plane waves and k-points and interpolate them onto a denser mesh of k-points.", "Coordinates of k are in the reciprocal axes of the conventional cell.", "The remaining notes are on the crystal's structure and ground state.", "A real form can lie above another if it is made at high pressure or temperature. DFT can also misrank two forms, as r²SCAN puts rutile above anatase, and hcp Co above bcc."], "caution": "The crystal's structure or ground state is in some doubt; see the notes after the results.", "structure": {"cell": {"a": 7.962, "b": 7.979, "c": 6.721, "beta": 126.03}, "sites": [["Li", "4e", 0, 0.1262, 0.25], ["Sb", "4e", 0, 0.6441, 0.25], ["S", "8f", 0.2288, 0.1531, 0.7422]], "relaxed_in": "r²SCAN", "starting_structure": "a calculated one from the Materials Project"}, "values": {"band_gap_eV": 1.2, "gap_type": "indirect", "valence_top_at": "zone-boundary point k = (0, 1, 0)", "conduction_bottom_at": "near k = (0.95, 0.01, −0.4)", "least_direct_gap_eV": 1.3, "least_direct_gap_at": "zone-boundary point k = (0, 1, 0)", "numerical_error_eV": 0.06, "quasiparticle_weight_at_valence_top": 0.76, "quasiparticle_weight_at_conduction_bottom": 0.78, "gap_between_the_same_states_in_r²SCAN_eV": 0.58, "gap_between_the_same_states_with_bare_exchange_eV": 5.0, "band_gap_with_spin_orbit_eV": 1.19, "gap_type_with_spin_orbit": "direct, or nearly so", "conduction_bottom_with_spin_orbit_at": "zone-boundary point k = (0, 1, 0)", "least_direct_gap_with_spin_orbit_eV": 1.19}, "ground_state": {"method": "r²SCAN", "program": "dft", "energy_above_hull_meV_per_atom": 15, "band_gap_eV": 0.58, "band_gap_with_spin_orbit_eV": 0.59, "magnetic_order": "none"}, "notes_on_the_results": {"notes": ["On 96 k-points, with the screening and the empty bands cut off at 100 eV, G₀W₀'s gap is an unconverged 1.04 eV. Extrapolating the mesh, from 32 and 96 points, changes that by +0.01 eV. Extrapolating the basis, by runs with harder PAW files and cutoffs of up to 260 eV on a coarser mesh, and by a remainder that is fitted to higher cutoffs in small cells, changes it by +0.15 eV. An edge lies between the mesh's points, where the correction is interpolated. The numerical error is about ±0.06 eV, mostly from the basis.", "Spin–orbit coupling changes r²SCAN's gap by under 0.02 eV.", "The remaining notes are on the crystal's structure and ground state.", "The crystal lies 15 meV per atom above another structure of this formula, one from our own calculations in space group Pnma."]}, "run_times": {"this_property": ["G₀W₀@r²SCAN quasiparticle energies with their ground state, 5 runs (8 atoms): from 10 s (4 k-points, 422 bands, 100 eV screening cutoff) to 86 s (4 k-points, 1,680 bands, 260 eV screening cutoff) on 4 vCPUs (Intel Xeon), summing to 3.0 min.", "G₀W₀@r²SCAN quasiparticle energies with their ground state (8 atoms, 96 k-points, 422 bands, 100 eV screening cutoff): 19 s on 16 vCPUs (AMD EPYC).", "r²SCAN single point with band energies, 2 runs (8 atoms, 128 k-points): 13 s (bands at 34 k-points) and 14 s (bands at 2 k-points) on 4 vCPUs (Intel Xeon).", "r²SCAN+SOC single point with band energies (8 atoms, 100 k-points, with a search for the band edges over many further k-points): 13 s on 16 vCPUs (Intel Xeon).", "Together these used 22 vCPU-minutes."]}}